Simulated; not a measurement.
{"formula": "UO2", "space_group": "Fm-3m", "property": "refractive index and optical absorption", "method": {"name": "r²SCAN+U by independent particles, moved to HSE06's gap, without excitons, local fields, phonons or spin–orbit coupling", "program": "dft", "known_error": "We have no test on magnets, and in our tests on 54 other crystals with direct gaps over 1.2 eV, it missed the refractive index measured below the gap by 3% on average."}, "notes": ["Spin–orbit coupling, which is left out, splits a partly filled f shell, and may change the gap and this spectrum markedly.", "The onsets share the error of HSE06's gap. In our tests on four magnetic dioxides of actinides, HSE06 missed the measured gap by 0.3 eV on average.", "The remaining notes are on the crystal's structure and ground state.", "A real form can lie above another if it is made at high pressure or temperature. DFT can also misrank two forms, as r²SCAN puts rutile above anatase, and hcp Co above bcc.", "The ground state's moments on uranium are the spins alone, without the orbital moments that spin–orbit coupling brings. The real moments on uranium, and their order, may be quite different, or they may vanish.", "An order of f orbitals can distort a crystal far more here than it really does.", "In our tests on UO₂, CeO₂ and CeF₃, the gap in r²SCAN+U was about 1 to 3 eV too narrow (against the measured gaps in Chen and Kaltsoyannis, J. Phys. Chem. C 126, 11426, 2022; Lukens et al., Chemical Science, 2023; and Itoh et al., Journal of Luminescence, 2009).", "r²SCAN+U can choose the wrong magnetic order, or give one to a crystal that really has none."], "caution": "Some of these results are doubtful; see the notes after them.", "structure": {"cell": {"a": 5.486}, "sites": [["U", "4a", 0, 0, 0], ["O", "8c", 0.25, 0.25, 0.25]], "relaxed_in": "r²SCAN+U (U = 1 eV on uranium)", "starting_structure": "a measured one from the Crystallography Open Database"}, "values": {"refractive_index_at_long_wavelengths": 2.24, "electronic_permittivity": 5.03, "refractive_index_at_589_nm": 2.36, "abbe_number": null, "onset_of_direct_absorption_at_1_per_μm_eV": 2.47, "onset_above_band_gap_eV": 0.0, "onset_of_direct_absorption_at_10_per_μm_eV": 3.17, "direct_absorption_at_589_nm_per_μm": 0, "efficiency_of_an_ideal_solar_cell_0.5_μm_thick_by_direct_absorption_percent": 12.7}, "measured": ["The measured electronic permittivity is 5.1, at room temperature, by optical reflectivity, on a single crystal (quoted by Shi et al., arXiv:0911.3733, 2009).", "Measured: electronic permittivity 5.3 (298 K).", "Measured: refractive index 2.35 (fluorite).", "Measured: refractive index 2.39 (at 589 nm)."], "ground_state": {"method": "r²SCAN+U", "program": "dft", "energy_above_hull_meV_per_atom": 14, "magnetic_order": "antiferromagnetic"}, "notes_on_the_results": {"notes": ["Every transition is moved up by 1.20 eV, which makes the least direct gap 2.47 eV, as in HSE06. That is also its band gap.", "The transition across r²SCAN+U's least direct gap is forbidden or nearly so: its Kane energy 2|p|²/m is under 0.01 eV. No transition at that point up to 3.0 eV higher has a mean Kane energy of 1 eV.", "Some polarisation reaches 1 per μm at 2.47 eV, and at 2.72 eV all of them do, a spread of 0.26 eV.", "Up to 9 eV, the mean ε₂, smoothed, has peaks of 1.6 at 3.2 eV and 4.1 at 6.7 eV.", "The mean index doesn't rise from 656 nm to 486, where it is 2.33 and 2.31, so it has no Abbe number.", "Sunlight (AM1.5G) offers 6.6 mA/cm² above the band gap of 2.47 eV, of which a film 500 nm thick on a mirror, with no reflection at its front, absorbs 6.4. With only the radiative loss of a perfect absorber with that gap, a film's efficiency would be 12.7%.", "In a magnet one shift for all transitions is crude, and those within an ion's own shell, which colour many such crystals, are missing. Its magnetic order, with its orbitals, has less symmetry than the given structure, and so adds to any difference between polarisations. Domains, or warmth, would average that part out. With uranium, spin–orbit coupling could lower the edge by anything from almost nothing to about 1.2 eV, depending on which states form it. If p, d or f levels of uranium form a band edge, spin–orbit coupling mixes them, which can brighten a weak or forbidden transition, though not one that parity forbids, and can shrink the spread between polarisations. r²SCAN+U misplaces the f levels of uranium, so the transitions from or to them are unreliable.", "The order of its spins splits polarisations that the given structure makes alike, so the spread of the onsets is unsure, and the birefringence may owe something to that order.", "The remaining notes are on the crystal's structure and ground state.", "The crystal lies 14 meV per atom above another structure of this formula, one from our own calculations in space group Cmce.", "An order of the f orbitals strains the crystal by up to 2.7% and shifts atoms by up to 0.01 Å, which is averaged out in the structure that is given."]}, "run_times": {"this_property": ["HSE06 single point with band energies, 2 runs (6 atoms, 100 k-points, bands at 5 k-points, spin-polarised): 1.8 to 2.3 min each on 16 vCPUs.", "PBEsol+U single point, 2 runs (6 atoms, 32 k-points, spin-polarised): 2 to 5 s each on 4 vCPUs (AMD EPYC).", "PBEsol+U search for the lowest filling of the orbitals (6 atoms, 32 k-points, spin-polarised, light settings): 10 s on 4 vCPUs (AMD EPYC).", "r²SCAN+U single point with independent-particle optics, 2 runs (6 atoms, 500 k-points, spin-polarised): 19 s (1 k-point for the optics, 33 empty bands) and 12 min (43 empty bands) on 4 vCPUs (AMD EPYC).", "Together these used 1.9 vCPU-hours."]}}